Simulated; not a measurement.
{"conductor": "Al (fcc)", "boundary": "Σ25 (430)[001] symmetric tilt boundary", "disorientation_deg": 16.3, "series": ["The resistance of grain boundaries in Al (fcc): symmetric tilt about [001]", "The resistance of the Σ25 (430)[001] symmetric tilt boundary in cubic conductors"], "method": "Landauer transmission at zero bias between two semi-infinite perfect crystals, from plane-wave PAW DFT in our DFT code, in r²SCAN, PBEsol and LAK (the meta-GGA of Lebeda, Aschebrock and Kümmel), all on one structure. The junction's potential comes from a slab of 127 atoms, with about 15 Å or more of each crystal, k-points that span 38 Å or more, a Gaussian smearing of 0.1 eV and no search for lower electronic states. Each crystal's potential comes from a bulk run of its own. The plane waves fade out smoothly around 300 eV in r²SCAN, 300 eV in PBEsol and 570 eV in LAK. The conductance per area, G, is averaged over the electrons' energies at 300 K, with the atoms at rest, and is summed over 738 inequivalent k-points in r²SCAN, which the program refined. With G₁ and G₂ the perfect crystals' ballistic conductances, the specific resistance is 1/G − (1/G₁ + 1/G₂)/2, a formula that takes the arriving electrons' directions to be randomised. 1 fΩ m² is 10⁻¹⁵ Ω m². In r²SCAN, PBEsol and LAK we left out the program's second self-consistent run, at 300 K and on refined k-points.", "structure_found_by": "The clean boundary is flat, ordered and at 0 K. 1,182 trials on interatomic potentials, ranked by the learned potential PET-MAD, proposed its forms. r²SCAN relaxed the best in a periodic bicrystal, whose boundaries are about 14 Å apart, and this is the lowest that ended soundly, or the simplest that ties with it. It was then set between two perfect crystals at r²SCAN's lattice, which were held at the offset of that bicrystal's grains, and r²SCAN relaxed the 21 Å between them again, in a slab with about 7 Å or more of each.", "tests": "On 15 ordered grain boundaries in 11 conductors, 25 Å of each crystal in the slab changed the resistance by at most 0.5%. Relaxing a region about 10 Å thicker around each of those boundaries changed its resistance by at most 2%. As a second code, SIESTA with TBtrans repeated 200 of our smaller ordered boundaries in PBEsol, on the same structures and by the same formula. Of those, 95 had a guest, and 183 were drawn at random. It gave no result on 2 more. Our DFT code's whole resistance differed from SIESTA's by a median 1.3%, and by at most 20%.", "lab_check": "This method missed its lab check. As a share of what measured polycrystals show for each boundary crossed, which is itself uncertain by up to twofold, the median resistance of clean coincidence boundaries was about 90% in Al, 20% in Cu and 20% in Ni. Against less certain measurements it was about 50% in Au and 80% in Mo. Aluminium's coherent twin resisted 9 times as much as in its one measurement, in each of two programs. Earlier studies by this method missed too, as real boundaries in bulk metals resisted more than the calculated ones.", "results": {"r²SCAN": {"specific_resistance_fOhm_m2": 0.339, "conductance_per_fOhm_m2": 0.9402, "perfect_crystal's_ballistic_conductance_per_fOhm_m2": 1.38, "percent_of_channels_reflected": 31.8, "program's_estimate_of_the_k_sum's_error_in_the_conductance_percent": 0.6}, "PBEsol": {"specific_resistance_fOhm_m2": 0.292, "conductance_per_fOhm_m2": 1.025, "perfect_crystal's_ballistic_conductance_per_fOhm_m2": 1.46, "percent_of_channels_reflected": 29.9, "program's_estimate_of_the_k_sum's_error_in_the_conductance_percent": 0.7}, "LAK": {"specific_resistance_fOhm_m2": 0.349, "conductance_per_fOhm_m2": 0.918, "perfect_crystal's_ballistic_conductance_per_fOhm_m2": 1.35, "percent_of_channels_reflected": 32.0, "program's_estimate_of_the_k_sum's_error_in_the_conductance_percent": 0.6}}, "range_across_methods_as_percent_of_their_mean": 17.6, "resistivity_that_one_such_boundary_across_a_line_every_10_nm_would_add_uOhm_cm": {"r²SCAN": 3.39, "PBEsol": 2.92, "LAK": 3.49}, "copper_calculated_likewise": {"boundary": "Σ25 (430)[001] symmetric tilt boundary", "specific_resistance_fOhm_m2": {"r²SCAN": 0.0798, "PBEsol": 0.0795, "LAK": 0.081}, "this_boundary's_over_that": {"r²SCAN": 4.2, "PBEsol": 3.7, "LAK": 4.3}}, "the_boundary": {"about": "In r²SCAN, for the clean boundary in the periodic bicrystal. A bond joins atoms within 3.41 Å. An atom is disturbed if its neighbours lie, as a root mean square, over a tenth of the shortest bond from their places in either grain.", "lattice_constants_A": [3.995, 3.995, 3.995], "energy_J_m2": 0.522, "excess_volume_A3_per_A2": 0.31, "repeat's_area_A2": 39.9, "the_boundary's_plane_is": "a mirror", "disturbed_atoms_per_nm2": 17.5, "net_bonds_missing_per_nm2": 7.5, "shortest_distances_A": {"bicrystal": {"Al–Al": 2.53}, "bulk": {"Al–Al": 2.82}}}, "its_electrons": {"method": "r²SCAN", "percent_reflected_at_0.15_eV_below_the_Fermi_level_at_it_and_0.15_eV_above": [30, 32, 31]}, "structure": {"repeat_in_the_plane_A": [[3.9947, 0.0, 0.0], [1.9973, 9.9866, 0.0]], "lower_crystal": {"fills_the_heights_below_A": 3.95, "vectors_A": [[-3.9947, 0.0, 0.0], [1.9973, -9.9866, 0.0], [0.0, 2.7963, 0.3995]], "atoms_A": [["Al", 1.997, 8.589, 6.947]]}, "atoms_between_A": [["Al", 1.997, 8.982, 4.162], ["Al", 3.995, 1.79, 4.553], ["Al", 3.995, 4.595, 4.941], ["Al", 3.995, 7.388, 5.355], ["Al", 1.997, 0.189, 5.751], ["Al", 1.997, 2.995, 6.128], ["Al", 1.997, 5.802, 6.544], ["Al", 1.997, 8.579, 6.961], ["Al", 3.995, 1.391, 7.322], ["Al", 3.995, 4.215, 7.704], ["Al", 3.995, 6.996, 8.172], ["Al", 3.995, 9.776, 8.546], ["Al", 1.997, 2.605, 8.88], ["Al", 1.997, 5.435, 9.357], ["Al", 1.997, 8.184, 9.803], ["Al", 3.995, 0.977, 10.107], ["Al", 3.995, 3.846, 10.423], ["Al", 3.995, 6.621, 11.064], ["Al", 3.995, 9.347, 11.418], ["Al", 1.997, 2.206, 11.601], ["Al", 1.997, 5.085, 12.21], ["Al", 1.997, 7.741, 12.824], ["Al", 3.995, 0.596, 12.892], ["Al", 3.995, 3.455, 13.027], ["Al", 3.995, 6.075, 14.293], ["Al", 3.995, 9.074, 14.293], ["Al", 1.997, 1.973, 14.293], ["Al", 3.995, 3.455, 15.558], ["Al", 3.995, 0.596, 15.693], ["Al", 1.997, 7.741, 15.761], ["Al", 1.997, 5.085, 16.375], ["Al", 1.997, 2.206, 16.984], ["Al", 3.995, 9.347, 17.168], ["Al", 3.995, 6.621, 17.521], ["Al", 3.995, 3.846, 18.162], ["Al", 3.995, 0.977, 18.478], ["Al", 1.997, 8.184, 18.782], ["Al", 1.997, 5.435, 19.228], ["Al", 1.997, 2.605, 19.705], ["Al", 3.995, 9.776, 20.039], ["Al", 3.995, 6.996, 20.413], ["Al", 3.995, 4.215, 20.881], ["Al", 3.995, 1.391, 21.263], ["Al", 1.997, 8.579, 21.624], ["Al", 1.997, 5.802, 22.041], ["Al", 1.997, 2.995, 22.457], ["Al", 1.997, 0.189, 22.834], ["Al", 3.995, 7.388, 23.23], ["Al", 3.995, 4.595, 23.644], ["Al", 3.995, 1.79, 24.032], ["Al", 1.997, 8.982, 24.423]], "upper_crystal": {"fills_the_heights_above_A": 24.634, "vectors_A": [[3.9947, 0.0, 0.0], [-1.9973, 9.9866, 0.0], [0.0, -2.7963, 0.3995]], "atoms_A": [["Al", 3.995, 1.398, 21.239]]}}, "run_times": ["r²SCAN relaxation between two leads, in our DFT code (87 atoms): 32 s on 32 vCPUs (AMD EPYC 9755).", "r²SCAN transmission in our DFT code (127 atoms): 53 s on one H100.", "PBEsol transmission in our DFT code (127 atoms): 48 s on one H100.", "LAK transmission in our DFT code (127 atoms): 72 s on one H100."]}